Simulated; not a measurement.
{"formula": "Ca2EuV2O8", "space_group": "R-3m", "property": "orbital make-up of the electronic states", "method": {"name": "r²SCAN, with Löwdin's projections of the states", "program": "our DFT code", "known_error": "In our tests on 61 crystals, our DFT code and VASP agreed within 0.05 eV on a centre and 1 point on a share nine times in ten, but another choice of orbitals often changes a share by 10 to 60% of itself, and typically moves a centre by 0.1 eV, or by 0.3 for an early metal's d and 0.7 for a metal's p."}, "notes": ["Our DFT code projects the states on free atoms' orbitals, made orthogonal by Löwdin's method, and our own script averages over energy, so counts and shares are approximate.", "A shell's centre is the mean energy of the middle 80% of its filled states, over all its element's atoms, and its marks are the means around their 10% and 90% points. Its count includes its share of the bonds, so a formally empty shell has one too.", "What a shell has below the lowest energy that is counted, as in the 2s bands of N, O and F, is left out, so its count can be short.", "Energies are from the valence-band top, and states are counted down to −12 eV. A shell may have gaps between its marks, so its centre is a mean and needn't be a level. Weight in a distant band can pull a mark far out, and the centre too.", "The shares of the highest filled and the lowest empty state are means over any states that are degenerate with them. Those within 0.3 eV can differ, since a flatter band nearby can outweigh that state.", "The rest of the states lies in shells that aren't named, such as most elements' outer s, or in no orbital, as between the atoms. Most metals' empty p shells aren't projected on, so their neighbours' counts and shares take in part of that weight.", "The empty d shell of Ca is projected on for the shares, and not for the counts.", "The d shells of Ca and Eu are wide enough to take in part of the neighbours' states, so their weight in the filled states can be too high.", "These states are calculated without spin–orbit coupling, which would split Eu 4f.", "The remaining notes are on the crystal's structure and ground state.", "r²SCAN can make the volume of a compound of divalent Eu 5% too small.", "r²SCAN puts europium's filled 4f states too high, so the real gap may be much wider than r²SCAN's.", "r²SCAN can choose the wrong magnetic order, or give one to a crystal that really has none."], "caution": "The crystal's structure or ground state is in some doubt; see the notes after the results.", "values": {"filled_shells": {"Eu 5d": {"electrons_per_atom": 0.8, "centre_eV": -5.97, "lower_mark_eV": -7.2, "upper_mark_eV": -4.4}, "Eu 4f": {"electrons_per_atom": 6.8, "centre_eV": -0.14, "lower_mark_eV": -0.3, "upper_mark_eV": 0.0}, "V 3d": {"electrons_per_atom": 3.0, "centre_eV": -6.57, "lower_mark_eV": -7.3, "upper_mark_eV": -5.3}, "O 2p": {"electrons_per_atom": 4.9, "centre_eV": -5.55, "lower_mark_eV": -7.1, "upper_mark_eV": -4.1}}, "shares_within_0.3_eV_of_the_valence_band_top_percent": {"Eu 4f": 96, "V 3d": 2, "O 2p": 1}, "shares_within_0.3_eV_of_the_conduction_band_bottom_percent": {"V 3d": 66, "O 2p": 19, "Ca 3d": 5, "Eu 4f": 5, "Eu 5d": 1, "the rest": 5}, "shares_of_the_highest_filled_state_percent": {"Eu 4f": 96, "O 2p": 3, "V 3d": 1, "the rest": 1}, "shares_of_the_lowest_empty_state_percent": {"V 3d": 70, "O 2p": 16, "Ca 3d": 8, "Eu 5d": 1, "the rest": 6}, "other_spins_edge_below_the_valence_band_top_eV": 3.68, "other_spins_edge_above_the_conduction_band_bottom_eV": 0.2, "top_and_bottom_have_opposite_spins": false}, "structure": {"cell": {"a": 5.523, "c": 19.133}, "sites": [["Ca", "6c", 0, 0, 0.1981], ["Eu", "3a", 0, 0, 0], ["V", "6c", 0, 0, 0.4057], ["O", "6c", 0, 0, 0.3165], ["O", "18h", 0.1647, 0.8353, 0.1028]], "relaxed_in": "r²SCAN", "starting_structure": "a calculated one from the Open Quantum Materials Database"}, "ground_state": {"method": "r²SCAN", "program": "our DFT code", "energy_above_hull_meV_per_atom": 9, "magnetic_order": "ferromagnetic", "kind_of_order_is_decided_in_this_method": false}, "notes_on_the_results": {"notes": ["The remaining notes are on the crystal's structure and ground state.", "The magnetic order is undecided, since the lowest states are too close to rank with confidence.", "The gap depends on the order: in r²SCAN and on the same k-points, another state, with opposed spins and no net moment, has a gap that is 0.07 eV wider."]}, "run_times": {"this_property": ["Our DFT code, r²SCAN single point with density of states, 2 runs (13 atoms, 7×7×7 k-mesh, 12×12×12 k-mesh for the density of states, spin-polarised): 50 to 55 s each on 16 vCPUs (Intel Xeon).", "Of these, the runs added for the analysis of the shells (methods run: r²SCAN) used 15 vCPU-minutes.", "Of these, the runs added for the analysis of the band edges (methods run: r²SCAN) used 13 vCPU-minutes.", "A calculation may also rest on runs that weren't added for it."]}}